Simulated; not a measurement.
{"formula": "Fe3Rh2Ir6", "space_group": "P-1", "property": "plasma frequency and Fermi velocity", "method": {"name": "r²SCAN", "program": "The DFT code and BoltzTraP2 26.3.1", "known_error": "In our tests on 28 metals, its plasma frequencies missed the measured ones by 13% in the median and were mostly too high, most of all in the magnets Fe and FeSn, at 1.7 and 2.6 times the measured."}, "notes": ["BoltzTraP2 interpolated the bands from 8372 irreducible k-points. The sums over the Fermi surface are at 300 K, without spin–orbit coupling. The plasma frequency is Drude's, unscreened. All electrons are taken to have one mean free path λ, which isn't calculated. Correlations that make electrons heavier are left out.", "These are the figures of the magnetic order that is given, and can change much with that order.", "The remaining notes are on the crystal's structure and ground state.", "r²SCAN puts the magnetic metals Cr, Fe and Co too low in energy beside many of their compounds, so one that has been made can seem unstable, most of all where that element is among its competing phases.", "r²SCAN can give a metal moments that are too large, or that the real one lacks, and can choose the wrong order."], "caution": "Some of these results are doubtful; see the notes after them.", "values": {"plasma_frequency_eV": 2.62, "rms_fermi_velocity_1e5_m_per_s": 2.15, "resistivity_times_mean_free_path_1e-16_ohm_m2": 17.1, "lowest_plasma_frequency_eV": 2.33, "highest_plasma_frequency_eV": 2.93, "resistivity_times_mean_free_path_along_best_axis_1e-16_ohm_m2": 14.3, "resistivity_times_mean_free_path_along_worst_axis_1e-16_ohm_m2": 19.8}, "structure": {"cell": {"a": 4.623, "b": 6.046, "c": 6.011, "alpha": 107.57, "beta": 104.84, "gamma": 98.31}, "sites": [["Fe", "1a", 0, 0, 0], ["Fe", "2i", 0.0922, 0.8137, 0.3633], ["Rh", "2i", 0.2698, 0.4526, 0.0893], ["Ir", "2i", 0.1855, 0.6415, 0.7252], ["Ir", "2i", 0.3521, 0.2669, 0.45], ["Ir", "2i", 0.4576, 0.0917, 0.8144]], "relaxed_in": "r²SCAN", "starting_structure": "a calculated one from the Alexandria database"}, "ground_state": {"method": "r²SCAN", "program": "dft", "energy_above_hull_meV_per_atom": 48, "magnetic_order": "antiferromagnetic"}, "notes_on_the_results": {"notes": ["The plasma frequency is 2.93 eV at 16° from [101], 2.57 at 24° from a and 2.33 at 20° from the normal to the ac plane, with a root mean square of 2.62. On their own k-mesh, these sums have 0.77 states per eV and atom at the Fermi level.", "The resistivity times λ is 14.3 × 10⁻¹⁶ Ω m² at 17° from [1−11], 18.3 at 20° from a and 19.8 at 18° from the normal to the ac plane, with a harmonic mean of 17.1.", "These figures aren't quite converged: between the two densest k-meshes that were used, the lowest, the middle and the highest plasma frequency differ by 0.09, 0.11 and 0.09 eV, and their root mean square by 4%."]}, "run_times": {"this_property": ["r²SCAN single point with band energies, 53 runs (22 atoms, 320 k-points, spin-polarised): from 92 s (bands at 254 k-points) to 3.5 min (bands at 299 k-points) on 16 vCPUs, summing to 2.2 h.", "BoltzTraP2, band interpolation and Boltzmann transport, 4 runs (22 atoms, 26 bands): from 6 s (410 irreducible k-points) to 58 s (2,810 irreducible k-points) on 4 vCPUs (AMD EPYC), summing to 81 s.", "BoltzTraP2, band interpolation and Boltzmann transport (22 atoms, 26 bands, 8,372 irreducible k-points): 5.0 min on 32 vCPUs (AMD EPYC).", "Together these used 37 vCPU-hours."]}}